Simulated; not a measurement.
{"formula": "YZn12", "space_group": "I4/mmm", "property": "surface energy and work function", "of": {"face": "(1 0 0)", "terminations": ["Zn, with Zn at 0.64 Å and 4 Zn at 0.92 Å beneath it as cut", "YZn4, with Zn at 1.27 Å beneath it as cut"]}, "method": {"name": "r²SCAN on a slab", "program": "dft", "known_error": "In our r²SCAN tests, work functions were 0.2 eV too low on average and up to 0.7 (37 faces of 16 crystals), and five elements' mean surface energies within 21% of measurement; compounds' are untested."}, "notes": ["The surface stress is rough: in our test on one face of a metal, it went from 0.8 to 1.9 N/m with the mesh and the thickness.", "The cut breaks 42.4 Zn–Zn (2.54 to 3.13 Å) and 15.6 Y–Zn (3.11 to 3.35 Å) bonds per nm², for the two new faces together.", "The slab's two sides differ, so its energy and stress are their means, and any pair of numbers is in the order of the terminations.", "The slab is bare and stoichiometric. A learned potential (PET-OMat) chose its cut and starting positions, from which r²SCAN relaxed it, with its middle held. A reconstruction may have been missed, and no other thickness was tried."], "caution": "Some of these results are doubtful; see the notes after them.", "values": {"mean_surface_energy_J_per_m2": 1.16, "work_function_eV": [4.25, 4.34], "mean_tensile_surface_stress_averaged_over_directions_N_per_m": 2.0, "outer_atoms_move_out_from_slab_middle_A": [{"Zn": -0.24}, {"Zn": {"least": 0.04, "greatest": 0.16}, "Y": -0.06}]}, "structure": {"cell": {"a": 8.755, "c": 5.123}, "sites": [["Y", "2a", 0, 0, 0], ["Zn", "8f", 0.25, 0.25, 0.25], ["Zn", "8i", 0.3548, 0, 0], ["Zn", "8j", 0.2817, 0.5, 0]], "relaxed_in": "r²SCAN", "starting_structure": "a measured one from the Crystallography Open Database", "slab": {"atoms": 39, "thickness_A": 13.1, "surface_cell": {"a": 5.12, "b": 8.75, "gamma": 90.0}}}, "ground_state": {"method": "r²SCAN", "program": "dft", "energy_above_hull_meV_per_atom": 0, "magnetic_order": "none"}, "notes_on_the_results": {"notes": ["Relaxing moves Zn atoms by up to 1.3 Å, so the values are of a face that has rearranged, and may no longer end as it was cut.", "Another cut of this face gives 1.17 J/m², as the mean of its two sides."]}, "run_times": {"this_property": ["The learned potential PET-OMat, first guess at the structure, which DFT may not use (13 atoms): 8 s on 4 vCPUs (Intel Xeon).", "The learned potential PET-OMat, screening and relaxations of candidate slabs, 3 runs (at most 112 atoms): from 1.8 min (1 face) to 7.2 min (12 faces) on 16 vCPUs (AMD EPYC), summing to 11 min.", "r²SCAN relaxation in a fixed cell, 8 runs (cell with vacuum): from 55 s (52 atoms, 24 k-points, 4 steps) to 4.8 min (78 atoms, 18 k-points, 5 steps) on 16 vCPUs, summing to 17 min.", "r²SCAN single point, 15 runs: from 15 s (13 atoms, 11×11×11 k-mesh) to 5.5 min (78 atoms, 45 k-points, cell with vacuum) on 16 vCPUs (AMD EPYC), summing to 25 min.", "Together these used 14 vCPU-hours.", "These runs were for 8 cuts of its faces together."]}}